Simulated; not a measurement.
{"formula": "WSe2", "space_group": "P6_3/mmc", "property": "a dopant's or impurity's charge states, levels and formation energy", "of": {"defect": "Pt on W's site"}, "series": ["Guests on W's site in WSe2 (P6_3/mmc)", "Pt on W's site in different crystals"], "results": {"r²SCAN+rVV10": {"method": {"name": "r²SCAN+rVV10 supercell at one k-point, searched from several starting structures in PBEsol, corrected for its size, and set against HSE06's band edges, with the energies of the states that are stable or nearly so from a larger supercell of 114 atoms at four k-points", "program": "VASP 6.6.1 for the supercells and the alignment of the band edges, and our DFT code for the host's permittivities, gap in HSE06 and competing phases, with our own scripts for the search, the relaxations and the size correction", "known_error": "As it's run here, against 33 measured levels of 4d and 5d metals on a site (21 in Si or Ge), this method was 0.18 eV off on average, or 14% of the gap (35% at worst), and mostly too high, where guessing mid-gap is 26% off. Any that it didn't find in the gap (5) count as at its edge. That passed our mark. The tests of the method as it's run here weren't blind: the calculation, and our rules for which values count, were refined after results on those cases had been seen, though nothing was fitted to them. Formation energies were checked only for 8 interstitial 3d metals in Si, and were 0.43 eV (16%) from measured ones on average, and mostly too low.", "formation_energies": "They are VASP's, all raised by 0.03 eV, which is our DFT code's difference from it on single points at a charge of 0, each with its own elements. That is because VASP's PAW files here are lighter."}, "values": {"host_band_gap_in_HSE06_eV": 1.5, "stable_charges": [1, 0, -1, -2], "transition_levels": [{"charges": "+1/0", "above_valence_band_eV": 0.32, "below_conduction_band_eV": 1.18}, {"charges": "0/-1", "above_valence_band_eV": 0.76, "below_conduction_band_eV": 0.74}, {"charges": "-1/-2", "above_valence_band_eV": 1.26, "below_conduction_band_eV": 0.25}], "formation_energy_with_fermi_level_at_valence_band_top_eV": {"+2": 3.2, "+1": 2.77, "0": 3.09, "-1": 3.85, "-2": 5.11, "-3": 7.27}, "formation_energy_with_fermi_level_in_mid_gap_eV": 3.09, "growth_for_these_energies": {"favours_the_defect": "most", "chemical_potentials_from_elements_at_0_K_eV": {"Pt": -1.33, "W": -1.83}, "in_equilibrium_with": ["solid PtSe₂ from the Materials Project"]}, "unpaired_electrons": {"+1": 1, "0": null, "-1": 1, "-2": 0}, "capture_of_a_carrier": {"check_of_the_relaxation_energy": {"method": "r²SCAN+rVV10 in VASP, on its own structures, corrected for each cell's size", "in_the_first_supercell_at_one_k_point_eV": 0.08, "in_114_atoms_with_four_k_points_eV": 0.03}, "charge_before": -1, "captures": "hole", "zero_phonon_line_eV": 0.76, "relaxation_energy_eV": 0.08, "mean_phonon_energy_meV": null, "huang_rhys_factor": null, "classical_barrier_to_nonradiative_capture_eV": null, "emission_peak_if_radiative_eV": 0.68, "emission_width_at_300_K_eV": 0.15}}, "bader_charges": {"method": "Bader's partition of r²SCAN+rVV10's density in our DFT code, on VASP's structures and spins, in units of e. They are usually much smaller than formal charges.", "by_the_cell's_charge": {"+1": {"guest": -0.08, "atom_that_it_replaces": 1.17, "nearest_neighbours": [{"element": "W", "count": 2, "mean_charge": 1.26, "in_the_perfect_crystal": 1.17}, {"element": "Se", "count": 5, "mean_charge": -0.37, "in_the_perfect_crystal": -0.59}]}, "0": {"guest": -0.07, "atom_that_it_replaces": 1.17, "nearest_neighbours": [{"element": "W", "count": 2, "mean_charge": 1.27, "in_the_perfect_crystal": 1.17}, {"element": "Se", "count": 5, "mean_charge": -0.41, "in_the_perfect_crystal": -0.59}]}, "−1": {"guest": -0.08, "atom_that_it_replaces": 1.17, "nearest_neighbours": [{"element": "W", "count": 2, "mean_charge": 1.24, "in_the_perfect_crystal": 1.17}, {"element": "Se", "count": 5, "mean_charge": -0.44, "in_the_perfect_crystal": -0.59}]}, "−2": {"guest": -0.08, "atom_that_it_replaces": 1.17, "nearest_neighbours": [{"element": "W", "count": 2, "mean_charge": 1.21, "in_the_perfect_crystal": 1.17}, {"element": "Se", "count": 5, "mean_charge": -0.47, "in_the_perfect_crystal": -0.59}]}}}, "second_code": {"method": "Our DFT code repeated the stable states in r²SCAN+rVV10 as single points on VASP's structures and spins, with its own PAW files and its own energies of the elements. It then searched each for a lower electronic state, with the spin free and the atoms held. The structures, the band edges, any change in a larger supercell and any hydrogen-like estimate are taken from the first calculation, so those aren't checked.", "levels_above_valence_band": {"(+1/0)": {"VASP_eV": 0.32, "dft_eV": 0.33, "difference_as_percent_of_the_gap": 0.7}, "(0/−1)": {"VASP_eV": 0.76, "dft_eV": 0.76, "difference_as_percent_of_the_gap": 0.0}, "(−1/−2)": {"VASP_eV": 1.26, "dft_eV": 1.26, "difference_as_percent_of_the_gap": 0.4}}, "formation_energy_from_the_elements_in_mid_gap": {"VASP_eV": 3.57, "dft_eV": 3.6, "difference_as_percent": 1.0}, "search_by_charge": {"+1": "It found no state more than 0.05 eV lower.", "0": "It found no state more than 0.05 eV lower.", "−1": "It found no state more than 0.05 eV lower.", "−2": "It found no state more than 0.05 eV lower."}}, "g0w0": {"method": "Our DFT code ran G₀W₀ from r²SCAN, without spin–orbit coupling, on the host's own cell, with a k-mesh of 5×5×2, and on the defect's closed shells, with the supercell's 54 sites and one k-point. A closed shell's quasiparticle gives the level with the atoms held, and our own code corrects that for the cell's size, taking its charge as a point. It also adds the change that treating the layers as dielectric slabs makes to r²SCAN+rVV10's level in that cell. VASP's energy of the relaxation that follows is added where an electron leaves, and subtracted where one arrives. A level that takes several electrons at once is the mean of its steps. These levels weren't converged in the cell's size or checked against measurements, and a d or f level can depend strongly on the functional from which G₀W₀ starts.", "host's_gap_eV": 1.48, "levels": {"(+1/0)": {"r²SCAN+rVV10's_level_as_percent_of_HSE06's_gap": 21, "G₀W₀'s_level_above_its_valence_band_eV": 0.33, "as_percent_of_its_gap": 23, "steps": [{"from_charge": 0, "to_charge": 1, "G₀W₀'s_level_with_the_atoms_held_eV": 0.17, "r²SCAN+rVV10's_relaxation_energy_eV": 0.06, "further_fall_to_the_orientation_as_found_eV": 0.06, "note": "That relaxation is to the final state as relaxed again from its copy nearest the initial structure. The further fall is probably an artefact of this supercell and its k-point. It enters the level as a relaxation does, since the larger supercell's change counts from the orientation as found.", "change_in_a_larger_supercell_eV": 0.03}]}, "(0/−1)": {"r²SCAN+rVV10's_level_as_percent_of_HSE06's_gap": 50, "G₀W₀'s_level_above_its_valence_band_eV": 0.7, "as_percent_of_its_gap": 47, "steps": [{"from_charge": 0, "to_charge": -1, "G₀W₀'s_level_with_the_atoms_held_eV": 0.97, "r²SCAN+rVV10's_relaxation_energy_eV": 0.05, "further_fall_to_the_orientation_as_found_eV": 0.12, "note": "That relaxation is to the final state as relaxed again from its copy nearest the initial structure. The further fall is probably an artefact of this supercell and its k-point. It enters the level as a relaxation does, since the larger supercell's change counts from the orientation as found.", "change_in_a_larger_supercell_eV": -0.1}]}, "(−1/−2)": {"r²SCAN+rVV10's_level_as_percent_of_HSE06's_gap": 84, "doubt": "Our DFT code warned of this quasiparticle, or it mixes several of r²SCAN's orbitals.", "G₀W₀'s_level_above_its_valence_band_eV": 1.34, "as_percent_of_its_gap": 90, "steps": [{"from_charge": -2, "to_charge": -1, "G₀W₀'s_level_with_the_atoms_held_eV": 1.33, "r²SCAN+rVV10's_relaxation_energy_eV": 0.04, "change_in_a_larger_supercell_eV": -0.04}]}}}}, "HSE06": {"method": {"name": "HSE06 supercell at one k-point, with the atoms relaxed from where r²SCAN+rVV10 left them after a search in PBEsol, and corrected for its size, with r²SCAN+rVV10's changes of energy in a larger supercell of 114 atoms at four k-points", "program": "Our DFT code, after the semilocal runs in VASP 6.6.1, with our own scripts for the search, the relaxations and the size correction", "known_error": "As it's run here, against 33 measured levels of 4d and 5d metals on a site (21 in Si or Ge), this method was 0.12 eV off on average, or 10% of the gap (32% at worst), and mostly too high, where guessing mid-gap is 26% off. Any that it didn't find in the gap (6) count as at its edge. That passed our mark. The tests of the method as it's run here weren't blind: the calculation, and our rules for which values count, were refined after results on those cases had been seen, though nothing was fitted to them."}, "values": {"host_band_gap_eV": 1.51, "stable_charges": [1, 0, -1, -2], "transition_levels": [{"charges": "+1/0", "above_valence_band_eV": 0.31, "below_conduction_band_eV": 1.21}, {"charges": "0/-1", "above_valence_band_eV": 0.69, "below_conduction_band_eV": 0.82}, {"charges": "-1/-2", "above_valence_band_eV": 1.21, "below_conduction_band_eV": 0.31}], "capture_of_a_carrier": {"check_of_the_relaxation_energy": {"method": "r²SCAN+rVV10 in VASP, on its own structures, corrected for each cell's size", "in_the_first_supercell_at_one_k_point_eV": 0.05, "in_114_atoms_with_four_k_points_eV": 0.04}, "charge_before": 0, "captures": "electron", "zero_phonon_line_eV": 0.82, "relaxation_energy_eV": 0.06, "mean_phonon_energy_meV": null, "huang_rhys_factor": null, "classical_barrier_to_nonradiative_capture_eV": null, "emission_peak_if_radiative_eV": 0.76, "emission_width_at_300_K_eV": 0.13}}}, "DD-RSH-CAM": {"method": {"name": "DD-RSH-CAM supercell at one k-point, with the atoms relaxed from where r²SCAN+rVV10 left them after a search in PBEsol, and corrected for its size, with r²SCAN+rVV10's changes of energy in a larger supercell of 114 atoms at four k-points", "program": "Our DFT code, after the semilocal runs in VASP 6.6.1, with our own scripts for the search, the relaxations and the size correction", "known_error": "As it's run here, against 31 measured levels of 4d and 5d metals on a site (21 in Si or Ge), this method was 0.17 eV off on average, or 13% of the gap (32% at worst), and mostly too high, where guessing mid-gap is 25% off. Any that it didn't find in the gap (6) count as at its edge. That passed our mark. It gave no value for 2 more. The tests of the method as it's run here weren't blind: the calculation, and our rules for which values count, were refined after results on those cases had been seen, though nothing was fitted to them."}, "values": {"host_band_gap_eV": 1.51, "stable_charges": [1, 0, -1, -2], "transition_levels": [{"charges": "+1/0", "above_valence_band_eV": 0.34, "below_conduction_band_eV": 1.17}, {"charges": "0/-1", "above_valence_band_eV": 0.7, "below_conduction_band_eV": 0.81}, {"charges": "-1/-2", "above_valence_band_eV": 1.23, "below_conduction_band_eV": 0.28}], "capture_of_a_carrier": {"check_of_the_relaxation_energy": {"method": "r²SCAN+rVV10 in VASP, on its own structures, corrected for each cell's size", "in_the_first_supercell_at_one_k_point_eV": 0.05, "in_114_atoms_with_four_k_points_eV": 0.04}, "charge_before": 0, "captures": "electron", "zero_phonon_line_eV": 0.81, "relaxation_energy_eV": 0.06, "mean_phonon_energy_meV": null, "huang_rhys_factor": null, "classical_barrier_to_nonradiative_capture_eV": null, "emission_peak_if_radiative_eV": 0.75, "emission_width_at_300_K_eV": 0.13}}}}, "agreement": "The functionals r²SCAN+rVV10, HSE06 and DD-RSH-CAM agree that this defect can turn positive (a donor level) or negative (an acceptor level), and that it is stable at a charge of +1, 0, −1 and −2. A level counts here however deep it is, and needn't dope the crystal. Of the levels that can be compared, (0/−1) differs most: r²SCAN+rVV10, HSE06 and DD-RSH-CAM put it 51%, 46% and 46% of the way up their gaps, and differ by 5% of the gap. These results aren't independent: the hybrids start from r²SCAN+rVV10's structures and spins, or from each other's, and try no other charge, and r²SCAN+rVV10 takes HSE06's band edges.", "formation_energy_from_the_elements_in_mid_gap": {"about": "The guest comes from its element at 0 K, and any atom that it replaces returns to its own, so no compound limits their chemical potentials. The Fermi level is in the middle of HSE06's gap, and each method has its own lowest charge there. The elements have r²SCAN's structures and magnetic orders in each method, but for weak moments and moves worth under 0.05 eV, and any change that r²SCAN found in a larger supercell is added in each. Unless it's noted otherwise, the r²SCAN and rev-vdW-DF2 values are VASP's, shifted by our DFT code's difference from it on single points in r²SCAN. The HSE06 value comes from the same code and supercells as its levels, with no dispersion forces. The rev-vdW-DF2 value comes from single points in VASP on r²SCAN's structures and spins, at each charge within 0.5 eV of the lowest in r²SCAN. HSE06's and rev-vdW-DF2's formation energies haven't been checked against measurements. The charge in mid-gap is 0 in r²SCAN+rVV10, −1 in HSE06, 0 in rev-vdW-DF2. HSE06's value rests on elemental Pt and W, and a hybrid is poorly suited to a metal with partly filled d bands.", "r²SCAN+rVV10": {"program": "VASP, shifted towards our DFT code", "charge": 0, "energy_eV": 3.6}, "HSE06": {"program": "our DFT code", "charge": -1, "energy_eV": 3.54, "by_charge_with_fermi_level_at_valence_band_top_eV": {"+1": 3.3, "0": 3.6, "−1": 4.3, "−2": 5.5}}, "rev-vdW-DF2": {"program": "VASP, shifted towards our DFT code", "charge": 0, "energy_eV": 3.52}, "agreement": {"on_the_sign": "they agree", "spread_eV": 0.08, "spread_as_percent_of_the_mean_size": 2}}, "explaining_quantities": {"about": "These are for the first supercell, and the charges that came out stable, except those whose energy is only an estimate. Each functional relaxes from the last one's structure, and stops once it's predicted to gain under 8 meV more (16 in r²SCAN, after its first step), so distances may be a few hundredths of an Å off its own minimum, or still the last one's. One k-point can split bonds that should be equal, by as much as 6% for a soft centre in a narrow gap, and so a splitting of that size doesn't show a real distortion. A guest's move off its site may be false too. Orbitals are Kohn–Sham ones at the supercell's one k-point, which misses the band edges, and count from that functional's own valence-band top with no correction for the cell's charge, so they aren't transition levels. The nearest atoms needn't all be bonded.", "host_band_edges_on_r²SCAN+rVV10's_structure_with_the_mean_potentials_aligned": {"r²SCAN+rVV10": {"valence_band_top_eV": 0.0, "conduction_band_bottom_eV": 1.12}, "HSE06": {"valence_band_top_eV": -0.2, "conduction_band_bottom_eV": 1.3}}, "host_static_permittivity_in_r²SCAN_principal_values": [6.3, 14.6, 14.6], "r²SCAN+rVV10": {"moments_and_shares": "within VASP's atomic spheres", "nearest_atoms_of_the_replaced_atom_Å": {"Se": [2.52, 2.52, 2.53, 2.53, 2.53, 2.53]}, "by_charge": {"+1": {"nearest_atoms_Å": {"Se": [2.44, 2.45, 2.48, 2.49, 2.63], "W": [2.9, 2.92]}, "guest_off_its_site_Å": 0.59, "largest_move_of_a_host_atom_Å": 0.29, "the_cell's_moment_μB": 1, "moment_on_the_guest_μB": 0.05, "highest_filled_orbital": {"eV": -0.24, "percent_on_the_guest": 4}, "lowest_empty_orbital": {"eV": 0.08, "percent_on_the_guest": 8}}, "0": {"is_settled": false, "no_atom_moved_in_this_functional": true, "nearest_atoms_Å": {"Se": [2.44, 2.44, 2.46, 2.46, 2.58], "W": [2.84, 2.84]}, "guest_off_its_site_Å": 0.66, "largest_move_of_a_host_atom_Å": 0.37, "the_cell's_moment_μB": 0, "highest_filled_orbital": {"eV": 0.02, "percent_on_the_guest": 6}, "lowest_empty_orbital": {"eV": 0.66, "percent_on_the_guest": 6}}, "-1": {"no_atom_moved_in_this_functional": true, "nearest_atoms_Å": {"Se": [2.42, 2.44, 2.45, 2.47, 2.63], "W": [2.83, 2.84]}, "guest_off_its_site_Å": 0.69, "largest_move_of_a_host_atom_Å": 0.35, "the_cell's_moment_μB": 1, "moment_on_the_guest_μB": 0.04, "highest_filled_orbital": {"eV": 0.62, "percent_on_the_guest": 6}, "lowest_empty_orbital": {"eV": 0.92, "percent_on_the_guest": 6}}, "-2": {"nearest_atoms_Å": {"Se": [2.42, 2.44, 2.44, 2.46, 2.64], "W": [2.82, 2.82]}, "guest_off_its_site_Å": 0.72, "largest_move_of_a_host_atom_Å": 0.37, "the_cell's_moment_μB": 0, "highest_filled_orbital": {"eV": 0.97, "percent_on_the_guest": 6}, "lowest_empty_orbital": {"eV": 1.48, "percent_on_the_guest": 9}}}}, "HSE06": {"moments_and_shares": "Hirshfeld's and Voronoi's, in our DFT code", "nearest_atoms_of_the_replaced_atom_Å": {"Se": [2.52, 2.52, 2.52, 2.52, 2.52, 2.52]}, "by_charge": {"+1": {"nearest_atoms_Å": {"Se": [2.42, 2.43, 2.47, 2.48, 2.62], "W": [2.89, 2.93]}, "guest_off_its_site_Å": 0.6, "largest_move_of_a_host_atom_Å": 0.29, "the_cell's_moment_μB": 1, "moment_on_the_guest_μB": 0.05, "highest_filled_orbital": {"eV": -0.31, "percent_on_the_guest": 1}, "lowest_empty_orbital": {"eV": 0.41, "percent_on_the_guest": 6}}, "0": {"nearest_atoms_Å": {"Se": [2.43, 2.43, 2.44, 2.45, 2.59], "W": [2.84, 2.84]}, "guest_off_its_site_Å": 0.67, "largest_move_of_a_host_atom_Å": 0.37, "the_cell's_moment_μB": 0, "highest_filled_orbital": {"eV": -0.08, "percent_on_the_guest": 3}, "lowest_empty_orbital": {"eV": 1.01, "percent_on_the_guest": 5}}, "-1": {"nearest_atoms_Å": {"Se": [2.41, 2.43, 2.43, 2.45, 2.63], "W": [2.84, 2.85]}, "guest_off_its_site_Å": 0.68, "largest_move_of_a_host_atom_Å": 0.33, "the_cell's_moment_μB": 1, "moment_on_the_guest_μB": 0.05, "highest_filled_orbital": {"eV": 0.6, "percent_on_the_guest": 5}, "lowest_empty_orbital": {"eV": 1.33, "percent_on_the_guest": 4}}, "-2": {"nearest_atoms_Å": {"Se": [2.41, 2.42, 2.43, 2.44, 2.64], "W": [2.82, 2.82]}, "guest_off_its_site_Å": 0.73, "largest_move_of_a_host_atom_Å": 0.37, "the_cell's_moment_μB": 0, "highest_filled_orbital": {"eV": 1.03, "percent_on_the_guest": 5}, "lowest_empty_orbital": {"eV": 1.92, "percent_on_the_guest": 3}}}}, "DD-RSH-CAM": {"moments_and_shares": "Hirshfeld's and Voronoi's, in our DFT code", "nearest_atoms_of_the_replaced_atom_Å": {"Se": [2.52, 2.52, 2.52, 2.52, 2.52, 2.52]}, "by_charge": {"+1": {"nearest_atoms_Å": {"Se": [2.42, 2.43, 2.48, 2.48, 2.63], "W": [2.9, 2.93]}, "guest_off_its_site_Å": 0.6, "largest_move_of_a_host_atom_Å": 0.29, "the_cell's_moment_μB": 1, "moment_on_the_guest_μB": 0.05, "highest_filled_orbital": {"eV": -0.29, "percent_on_the_guest": 1}, "lowest_empty_orbital": {"eV": 0.46, "percent_on_the_guest": 6}}, "0": {"nearest_atoms_Å": {"Se": [2.43, 2.43, 2.45, 2.45, 2.59], "W": [2.85, 2.85]}, "guest_off_its_site_Å": 0.66, "largest_move_of_a_host_atom_Å": 0.36, "the_cell's_moment_μB": 0, "highest_filled_orbital": {"eV": -0.02, "percent_on_the_guest": 4}, "lowest_empty_orbital": {"eV": 1.04, "percent_on_the_guest": 5}}, "-1": {"nearest_atoms_Å": {"Se": [2.42, 2.44, 2.44, 2.46, 2.64], "W": [2.85, 2.85]}, "guest_off_its_site_Å": 0.67, "largest_move_of_a_host_atom_Å": 0.32, "the_cell's_moment_μB": 1, "moment_on_the_guest_μB": 0.05, "highest_filled_orbital": {"eV": 0.59, "percent_on_the_guest": 5}, "lowest_empty_orbital": {"eV": 1.33, "percent_on_the_guest": 4}}, "-2": {"nearest_atoms_Å": {"Se": [2.41, 2.42, 2.43, 2.44, 2.65], "W": [2.82, 2.82]}, "guest_off_its_site_Å": 0.72, "largest_move_of_a_host_atom_Å": 0.36, "the_cell's_moment_μB": 0, "highest_filled_orbital": {"eV": 1.0, "percent_on_the_guest": 5}, "lowest_empty_orbital": {"eV": 1.91, "percent_on_the_guest": 6}}}}}, "structure": {"host": {"relaxed_in": "r²SCAN+rVV10", "relaxed_by": "our DFT code", "cell": {"a": 3.3, "c": 13.151}, "sites": [["W", "2c", "1/3", "2/3", 0.25], ["Se", "4f", "1/3", "2/3", 0.6234]], "starting_structure": "a measured one from the Crystallography Open Database"}, "defect_in_r²SCAN+rVV10": {"supercell_vectors_Å": [[9.9, 0.0, 0.0], [4.95, 8.574, 0.0], [0.0, 0.0, 13.151]], "the_16_nearest_atoms_from_the_guest_by_charge_Å": {"+1": [["Se", -1.85, -0.45, -1.52], ["Se", 1.78, -0.56, -1.58], ["Se", -1.7, -0.32, 1.78], ["Se", 1.63, -0.43, 1.83], ["Se", -0.1, 2.33, -1.21], ["W", 1.67, -2.37, 0.19], ["W", -1.77, -2.32, 0.2], ["W", 3.29, 0.48, 0.21], ["Se", -0.1, 2.66, 2.08], ["W", -3.47, 0.56, 0.22], ["Se", -0.07, -3.3, -1.44], ["Se", -0.07, -3.24, 1.86], ["W", 1.52, 3.45, 0.35], ["W", -1.77, 3.45, 0.35], ["Se", 3.16, 2.43, -1.37], ["Se", -3.37, 2.47, -1.39]], "0, not settled": [["Se", 1.27, -1.42, -1.52], ["Se", -0.58, 1.81, -1.53], ["Se", 1.08, -1.34, 1.76], ["Se", -0.61, 1.61, 1.76], ["Se", -2.01, -1.17, -1.12], ["W", 1.08, 2.62, 0.18], ["W", 2.81, -0.37, 0.19], ["Se", -2.35, -1.37, 2.08], ["Se", 2.78, 1.6, -1.43], ["W", -2.3, 2.71, 0.21], ["W", 1.2, -3.35, 0.21], ["Se", 2.73, 1.57, 1.84], ["W", -3.88, -0.32, 0.34], ["W", -2.21, -3.22, 0.34], ["Se", -3.83, 1.55, -1.39], ["Se", -0.57, -4.11, -1.4]], "-1": [["Se", -1.87, -0.32, -1.51], ["Se", -1.7, -0.19, 1.75], ["Se", 1.87, -0.38, -1.53], ["Se", 1.7, -0.25, 1.77], ["Se", -0.03, 2.37, -1.15], ["W", -1.76, -2.21, 0.19], ["W", 1.75, -2.22, 0.18], ["Se", -0.04, 2.72, 2.05], ["Se", -0.01, -3.15, -1.43], ["W", 3.46, 0.64, 0.2], ["W", -3.5, 0.69, 0.2], ["Se", -0.01, -3.09, 1.84], ["W", 1.62, 3.57, 0.32], ["W", -1.72, 3.56, 0.34], ["Se", 3.24, 2.58, -1.39], ["Se", -3.31, 2.61, -1.41]], "-2": [["Se", -1.85, -0.3, -1.53], ["Se", -1.69, -0.17, 1.75], ["Se", 1.87, -0.33, -1.54], ["Se", 1.7, -0.2, 1.76], ["Se", -0.01, 2.37, -1.16], ["W", -1.76, -2.19, 0.18], ["W", 1.77, -2.18, 0.18], ["Se", -0.02, 2.72, 2.05], ["Se", 0.01, -3.11, -1.45], ["W", 3.46, 0.72, 0.2], ["W", -3.47, 0.75, 0.2], ["Se", 0.01, -3.05, 1.84], ["W", -1.7, 3.57, 0.32], ["W", 1.66, 3.6, 0.31], ["Se", 3.28, 2.63, -1.42], ["Se", -3.3, 2.66, -1.43]]}}}, "notes": {"on all the methods": ["Charges from +2 to −4 were calculated, in a supercell of 54 atoms whose images lie 9.9 Å apart. There, at one mean-value k-point, away from Γ, VASP relaxed 96 defect structures with PBEsol, and then, with r²SCAN+rVV10, the best at each charge that the defect held. A relaxation stops, often at its first step in the second functional, once it is predicted to gain under 4 meV more in the first or 8 meV in the second (16 after its first step), and that gain is counted. One that runs out of steps may have up to 50 meV left. The size correction (after Kumagai and Oba) uses a static permittivity of 6.4 to 14.6 by axis. That correction takes the crystal as uniform, and served for the search's comparisons of sites, structures and spins in PBEsol and r²SCAN+rVV10, and for relaxation energies. For the formation energies and levels it was then replaced, in each functional and supercell, by a like correction for a Gaussian charge in a stack of dielectric slabs, one for each layer, with 0.7 Å of vacuum between them and the same overall permittivities. That includes a dipole across the nearest gap between layers, whose size was matched to the far atoms' potentials. None of the tests against measurements used the slabs. Of the structures in PBEsol, 52 began from random distortions, at charges of +2, +1, 0, −1 and −2. Where PBEsol left other forms near the best there, the lowest few were relaxed in r²SCAN+rVV10 too. Last, two in PBEsol began from the best structure of a nearby charge. That stage, with its finds carried to nearby charges, lowered the first supercell's own state by 0.06 eV at +1. Since the first supercell's size can decide between close structures, four more of them, at charges of +1 and −2, were relaxed in r²SCAN+rVV10 in a larger one too. No clearly lower state came of that.", "An electron that might trap itself beside it wasn't sought.", "Only the nearest neighbours are listed, so longer bonds may be left out.", "Every value leaves out spin–orbit coupling, which in r²SCAN+rVV10 narrows the host's gap by 0.08 eV (7%). It is strong in the 5d shell of Pt, so any level or spin that involves that shell is less sure.", "The host was relaxed with its symmetry kept. On a coarser k-mesh that both codes took, VASP's gap with the supercell's PAW files differs from our DFT code's in HSE06 by +0.019 eV (+1.3%), and in DD-RSH-CAM by +0.040 eV (+2.7%).", "DD-RSH-CAM's share of exact exchange comes from the electronic permittivity in r²SCAN, and wasn't made self-consistent. Fitted to the screening in the random-phase approximation on r²SCAN's bands, its inverse range is 1.36 Å⁻¹.", "The search can still miss a lower structure. In 91 settled defects of a random sample, twelve further random starting structures at each charge that they held lowered the least energy at some Fermi level by over 0.1 eV in 11, in r²SCAN's first supercell. The median of those falls was 0.4 eV (17% of the gap), and the largest 1.9 eV. Counting unstable charges too, 27 of 424 states fell by over 0.1 eV. This record's values include no such further random structures.", "At a charge of +1, the stage with random starts replaced the search's earlier state, for a gain of under 0.5 eV. That earlier state may not have gone on to any larger supercell or hybrid, where it could be the lower. ", "To scale any error here, 0.1 eV is 6.7% of this crystal's gap in HSE06. The tests and other runs of ours that the methods' notes cite mostly used earlier builds of the programs."], "on r²SCAN+rVV10": ["Aligned by the mean electrostatic potential, HSE06's valence-band top lies 0.20 eV below r²SCAN+rVV10's, and its conduction-band bottom 0.18 eV above r²SCAN+rVV10's, whose gap is 1.12 eV with the supercell's settings. Unless it is said below, a deep level stays put while those edges move, so its depth changes by that edge's shift.", "With r²SCAN+rVV10, VASP also relaxed the states that are stable or nearly so in a larger supercell, of 114 atoms whose images lie 14.4 Å apart, and corrected them likewise. That changed their energies by +0.60 eV at +2, +0.22 eV at +1, +0.25 eV at 0, +0.15 eV at −1 and +0.11 eV at −2. In that cell they and the perfect crystal were last relaxed with four k-points in place of one, which by itself changed their energies by up to 0.06 eV. One more state was run in that cell, but at a charge of +1 in a form that isn't r²SCAN+rVV10's stable one, a carrier that was held in the first cell didn't stay localised there by our test, which can be too strict, so its energy is less sure. The results include those changes, while the structures and the relaxation that follows a capture are the first cell's. Any other charge takes the change of the nearest one that was repeated. Counting from the valence-band top, the first cell alone gave (+1/0) at 0.29 eV; (0/−1) at 0.86 eV; (−1/−2) at 1.30 eV. A still larger cell might move the formation energy by up to as much again, either way.", "At a charge of 0, it has 5 Se at 2.44 to 2.58 Å and 2 W at 2.84 Å, where W had 6 Se at 2.53 Å (of which 1 Se is now 3.43 Å away), and lies 0.7 Å off the site. At a charge of −1, with one unpaired electron and 67% of the atoms' spin on three W, it has 5 Se at 2.42 to 2.63 Å and 2 W at 2.84 Å, where W had 6 Se at 2.53 Å (of which 1 Se is now 3.41 Å away), and lies 0.7 Å off the site. At a charge of +1, with one unpaired electron and 64% of the atoms' spin on two W, it has 5 Se at 2.44 to 2.63 Å and 2 W at 2.91 Å, where W had 6 Se at 2.53 Å (of which 1 Se is now 3.38 Å away), and lies 0.6 Å off the site. At a charge of −2, it has 5 Se at 2.42 to 2.64 Å and 2 W at 2.82 Å, where W had 6 Se at 2.53 Å (of which 1 Se is now 3.41 Å away), and lies 0.7 Å off the site.", "At a charge of −1 the defect can capture a hole from the valence-band top, which frees 0.76 eV. The atoms then move, by 1.7 amu^½ Å in mass-weighted distance, and give 0.08 eV to phonons, so the emission peaks at 0.68 eV. They relax too little within the cell for the phonons' energy to be told from noise, but by a classical estimate the band is 0.15 eV wide at half its height at 300 K. As it came, that energy is 14 meV, for a Huang–Rhys factor of 5.9, which is only for information. The two states' parabolas cross 1.4 eV up, which is the classical barrier to capture without light. Any error in HSE06's gap passes into these energies. This isn't the light of a transition within Pt's own d or f shells, which wasn't calculated. With so little relaxation the barrier can't be told from noise either. In our tests of an earlier version of this method in GaN, emission peaks were 0.15 to 0.9 eV too low, or 4 to 26% of its gap.", "Each layer's mean position in its plane was held, since in a supercell one defect can make whole layers slide, as it couldn't in a large crystal. Where Pt has a partly filled d or f shell, its levels are less sure, since r²SCAN misplaces such a shell. The spin isn't settled, since in the first supercell, with two unpaired electrons the charge of 0 lies only about 0.13 eV higher than with none. That near the conduction-band bottom, and at so high a charge, (−1/−2) may not lie in the gap at all, given the error of the correction for the cell's size.", "With the Fermi level at the valence-band top, the formation energy is 9.64 eV at a charge of −4. By these runs that charge is never stable, and in a larger cell the defect may not keep it.", "At a charge of −3, where it isn't stable, the last carriers may be the band's own, which only so small a cell holds near the defect.", "The chemical potentials rest on energies at 0 K in r²SCAN+rVV10, by our DFT code, of the elements, the host and any competing phases, each relaxed within its symmetry and searched for lower magnetic states in small cells. Those phases were picked from lists of known and predicted crystals by earlier calculations and learned potentials' estimates, so one may have been missed. Unmeasured cells that seem to be only the host with a little of the guest weren't counted.", "The formation energy depends only on the difference between the two chemical potentials, and other pairs may give the same."], "on HSE06": ["Our DFT code then relaxed the perfect cell and ten of the defect's structures in HSE06, on the same lattice but without dispersion forces. The perfect cell's atoms moved by up to 0.01 Å, which gained 0.03 eV, and the defect's structures were given the same moves beforehand. The valence-band top and the gap of 1.51 eV are HSE06's by our DFT code for the crystal's own cell, whose atoms were relaxed likewise, but on a k-mesh and with its symmetry kept. That widened the gap by 0.01 eV.", "At each structure's end our DFT code searched for a lower electronic state, with the net spin free. The atoms were held in that search, so it can miss a state that is lower only once they have moved. At a charge of −4 the state that counts is that search's, with opposed moments and no net spin, and lies 0.16 eV below the state with no net spin from which the search began, which is part of its gain on relaxing.", "With r²SCAN+rVV10, VASP also relaxed the states that are stable or nearly so in a larger supercell, of 114 atoms whose images lie 14.4 Å apart, and corrected them likewise. That changed their energies by +0.60 eV at +2, +0.22 eV at +1, +0.25 eV at 0, +0.15 eV at −1 and +0.11 eV at −2. In that cell they and the perfect crystal were last relaxed with four k-points in place of one, which by itself changed their energies by up to 0.06 eV. One more state was run in that cell, but at a charge of +1 in a form that isn't r²SCAN+rVV10's stable one, a carrier that was held in the first cell didn't stay localised there by our test, which can be too strict, so its energy is less sure. HSE06 wasn't run in that cell, and its energies at those charges are given the same changes. Any other charge takes the change of the nearest one that was repeated.", "As the Fermi level rises through the gap, the defect's charge goes from +1 to 0, then −1, then −2. (+1/0) lies 0.31 eV above the valence-band top and 1.21 eV below the conduction-band bottom. (0/−1) lies 0.69 eV above the valence-band top and 0.82 eV below the conduction-band bottom. (−1/−2) lies 1.21 eV above the valence-band top and 0.31 eV below the conduction-band bottom.", "Counting from the valence-band top, the study from r²SCAN+rVV10's energies, in HSE06's gap of 1.50 eV on r²SCAN's structure, has (+1/0) at 0.32 eV; (0/−1) at 0.76 eV; (−1/−2) at 1.26 eV.", "At a charge of 0, it has 5 Se at 2.43 to 2.59 Å and 2 W at 2.84 Å, where W had 6 Se at 2.52 Å (of which 1 Se is now 3.43 Å away), and lies 0.7 Å off the site. At a charge of +1, with one unpaired electron and 62% of the atoms' spin on two W, it has 5 Se at 2.42 to 2.62 Å and 2 W at 2.89 to 2.93 Å, where W had 6 Se at 2.52 Å (of which 1 Se is now 3.39 Å away), and lies 0.6 Å off the site. At a charge of −1, with one unpaired electron and 49% of the atoms' spin on two W, it has 5 Se at 2.41 to 2.63 Å and 2 W at 2.84 Å, where W had 6 Se at 2.52 Å (of which 1 Se is now 3.40 Å away), and lies 0.7 Å off the site. At a charge of −2, it has 5 Se at 2.41 to 2.64 Å and 2 W at 2.82 Å, where W had 6 Se at 2.52 Å (of which 1 Se is now 3.40 Å away), and lies 0.7 Å off the site.", "The defect's own relaxation in HSE06 gained 0.01 eV at +2, 0.02 eV at +1, 0.01 eV at 0, 0.01 eV at −1, 0.01 eV at −2, 0.01 eV at −3 and 0.18 eV at −4.", "At a charge of 0 the defect can capture an electron from the conduction-band bottom, which frees 0.82 eV. The atoms then move, by 1.6 amu^½ Å in mass-weighted distance, and give 0.06 eV to phonons, so the emission peaks at 0.76 eV. They relax too little within the cell for the phonons' energy to be told from noise, but by a classical estimate the band is 0.13 eV wide at half its height at 300 K. As it came, that energy is 17 meV, for a Huang–Rhys factor of 3.6, which is only for information. The two states' parabolas cross 2.3 eV up, which is the classical barrier to capture without light. Any error in HSE06's gap passes into these energies. The two charges' structures weren't found in matching places and orientations, and copies that are alike in the crystal can differ in energy in this supercell at its one k-point. So the final state was relaxed again from its copy nearest the initial structure, and ended 0.13 eV higher. The forces lead towards that copy, so the relaxation and distance above are to it. This isn't the light of a transition within Pt's own d or f shells, which wasn't calculated. With so little relaxation the barrier can't be told from noise either. This hybrid's light, as it's calculated here, wasn't checked against measurement.", "Each layer's mean position in its plane was held, since in a supercell one defect can make whole layers slide, as it couldn't in a large crystal. Where Pt has a partly filled d or f shell, its levels are less sure, since its starting structures and spins come from semilocal functionals, and a hybrid too can misplace such a shell."], "on DD-RSH-CAM": ["Our DFT code then relaxed the perfect cell and ten of the defect's structures in DD-RSH-CAM, on the same lattice but without dispersion forces. The perfect cell's atoms moved by up to 0.01 Å, which gained 0.02 eV, and the defect's structures were given the same moves beforehand. The valence-band top and the gap of 1.51 eV are DD-RSH-CAM's by our DFT code for the crystal's own cell, whose atoms were relaxed likewise, but on a k-mesh and with its symmetry kept. That widened the gap by 0.01 eV. DD-RSH-CAM's share of exact exchange falls from 100% at short range to 8% at long range, which is the inverse of the crystal's electronic permittivity, and is half way between at 0.4 Å. Where a band edge is made of d levels whose shell isn't full, DD-RSH-CAM's gap can be far too wide: by 1 to 3 eV in the monoxides from MnO to NiO (Liu et al., 2020, J. Phys.: Condens. Matter 32, 015502). In our tests it is 0.7 eV too wide in TiO₂, whose shell is empty, and in LiCoO₂, whose cobalt has no moment, it is 6.5 eV where HSE06 gives 4.2.", "At each structure's end our DFT code searched for a lower electronic state, with the net spin free. The atoms were held in that search, so it can miss a state that is lower only once they have moved. For the states that count it found none more than 0.03 eV lower.", "With r²SCAN+rVV10, VASP also relaxed the states that are stable or nearly so in a larger supercell, of 114 atoms whose images lie 14.4 Å apart, and corrected them likewise. That changed their energies by +0.60 eV at +2, +0.22 eV at +1, +0.25 eV at 0, +0.15 eV at −1 and +0.11 eV at −2. In that cell they and the perfect crystal were last relaxed with four k-points in place of one, which by itself changed their energies by up to 0.06 eV. One more state was run in that cell, but at a charge of +1 in a form that isn't r²SCAN+rVV10's stable one, a carrier that was held in the first cell didn't stay localised there by our test, which can be too strict, so its energy is less sure. DD-RSH-CAM wasn't run in that cell, and its energies at those charges are given the same changes. Any other charge takes the change of the nearest one that was repeated.", "As the Fermi level rises through the gap, the defect's charge goes from +1 to 0, then −1, then −2. (+1/0) lies 0.34 eV above the valence-band top and 1.17 eV below the conduction-band bottom. (0/−1) lies 0.70 eV above the valence-band top and 0.81 eV below the conduction-band bottom. (−1/−2) lies 1.23 eV above the valence-band top and 0.28 eV below the conduction-band bottom.", "Counting from the valence-band top, the study from r²SCAN+rVV10's energies, in HSE06's gap of 1.5 eV, has (+1/0) at 0.32 eV; (0/−1) at 0.76 eV; (−1/−2) at 1.26 eV. That puts (+1/0) 1.18 eV, (0/−1) 0.74 eV and (−1/−2) 0.25 eV below HSE06's conduction-band bottom.", "At a charge of 0, it has 5 Se at 2.43 to 2.59 Å and 2 W at 2.85 Å, where W had 6 Se at 2.52 Å (of which 1 Se is now 3.43 Å away), and lies 0.7 Å off the site. At a charge of +1, with one unpaired electron and 61% of the atoms' spin on two W, it has 5 Se at 2.42 to 2.63 Å and 2 W at 2.90 to 2.93 Å, where W had 6 Se at 2.52 Å (of which 1 Se is now 3.39 Å away), and lies 0.6 Å off the site. At a charge of −1, with one unpaired electron and 50% of the atoms' spin on two W, it has 5 Se at 2.42 to 2.64 Å and 2 W at 2.85 Å, where W had 6 Se at 2.52 Å (of which 1 Se is now 3.39 Å away), and lies 0.7 Å off the site. At a charge of −2, it has 5 Se at 2.41 to 2.65 Å and 2 W at 2.82 Å, where W had 6 Se at 2.52 Å (of which 1 Se is now 3.39 Å away), and lies 0.7 Å off the site.", "The defect's own relaxation in DD-RSH-CAM gained 0.01 eV at +2, 0.02 eV at +1, 0.01 eV at 0, 0.01 eV at −1, 0.01 eV at −2, 0.02 eV at −3 and 0.01 eV at −4.", "At a charge of 0 the defect can capture an electron from the conduction-band bottom, which frees 0.81 eV. The atoms then move, by 1.6 amu^½ Å in mass-weighted distance, and give 0.06 eV to phonons, so the emission peaks at 0.75 eV. They relax too little within the cell for the phonons' energy to be told from noise, but by a classical estimate the band is 0.13 eV wide at half its height at 300 K. As it came, that energy is 17 meV, for a Huang–Rhys factor of 3.3, which is only for information. The two states' parabolas cross 2.4 eV up, which is the classical barrier to capture without light. Any error in DD-RSH-CAM's gap passes into these energies. The two charges' structures weren't found in matching places and orientations, and copies that are alike in the crystal can differ in energy in this supercell at its one k-point. So the final state was relaxed again from its copy nearest the initial structure, and ended 0.14 eV higher. The forces lead towards that copy, so the relaxation and distance above are to it. This isn't the light of a transition within Pt's own d or f shells, which wasn't calculated. With so little relaxation the barrier can't be told from noise either. This hybrid's light, as it's calculated here, wasn't checked against measurement.", "Each layer's mean position in its plane was held, since in a supercell one defect can make whole layers slide, as it couldn't in a large crystal. Where Pt has a partly filled d or f shell, its levels are less sure, since its starting structures and spins come from semilocal functionals, and a hybrid too can misplace such a shell. That near the conduction-band bottom, and at so high a charge, (−1/−2) may not lie in the gap at all, given the error of the correction for the cell's size."]}, "run_times": ["HSE06 single point, with a search for lower states, in our DFT code, 2 runs (54 atoms): 301 to 634 s each on 8 vCPUs (AMD EPYC).", "HSE06 relaxation, with a search for lower states, in our DFT code, 2 runs (54 atoms): 198 to 954 s each on 8 vCPUs (AMD EPYC, Intel Xeon).", "HSE06 band edges of the host in our DFT code (6 atoms): 7 s on 16 vCPUs (AMD EPYC).", "HSE06 relaxation of the host's own cell in our DFT code (6 atoms): 26 s on 8 vCPUs (Intel Xeon).", "HSE06 band edges of the host in our DFT code (6 atoms): 41 s on 8 vCPUs (Intel Xeon).", "HSE06 relaxation, with a search for lower states, in our DFT code, 10 runs (54 atoms): 18 to 48 s each on one H200.", "DD-RSH-CAM single point, with a search for lower states, in our DFT code, 2 runs (54 atoms): 548 to 633 s each on 8 vCPUs (AMD EPYC).", "DD-RSH-CAM relaxation, with a search for lower states, in our DFT code, 2 runs (54 atoms): 205 to 1,156 s each on 8 vCPUs (AMD EPYC).", "DD-RSH-CAM band edges of the host in our DFT code (6 atoms): 7 s on 16 vCPUs (AMD EPYC).", "DD-RSH-CAM relaxation of the host's own cell in our DFT code (6 atoms): 17 s on 8 vCPUs (Intel Xeon).", "DD-RSH-CAM band edges of the host in our DFT code (6 atoms): 17 s on 8 vCPUs (AMD EPYC).", "DD-RSH-CAM relaxation, with a search for lower states, in our DFT code, 10 runs (54 atoms): 30 to 63 s each on one H200.", "HSE06 single point of a reference in our DFT code, 2 runs (1 atoms): 9 to 14 s each on 8 vCPUs (AMD EPYC).", "r²SCAN+rVV10 single point, with a search for lower states, in our DFT code, 5 runs (54 atoms): 109 to 131 s each on 8 vCPUs (AMD EPYC).", "r²SCAN+rVV10 single point of a reference in our DFT code, 2 runs (1 atoms): 4 to 9 s each on 8 vCPUs (AMD EPYC, Intel Xeon).", "G₀W₀ of the host in our DFT code (6 atoms): 39 s on 16 vCPUs (Intel Xeon).", "G₀W₀ of a doped supercell in our DFT code, 2 runs (54 atoms): 84 to 87 s each on 16 vCPUs (AMD EPYC)."]}